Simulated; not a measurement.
{"formula": "Pb3ZrF10", "space_group": "Cmcm", "property": "electric field gradients and quadrupole couplings", "method": {"name": "r²SCAN", "program": "dft", "known_error": "In our tests on 74 crystals, 83 quadrupole couplings of various elements lay typically 10% from the measured ones, and within 25% four times in five, though small ones can be far off."}, "notes": ["The gradients are for atoms at rest. Vzz is the tensor's principal value of largest size. A coupling is the size of eQVzz/h, for the isotope's tabulated quadrupole moment Q (Stone, IAEA, INDC(NDS)-0833, 2021). A site's number counts its element's sites in the structure's order.", "Spin–orbit coupling is left out, which can move the gradients at and beside Pb. In our tests it moved some heavy elements' by next to nothing, and Bi's in Bi₂Se₃ by over half.", "We haven't compared a gradient at Pb1 and Pb2 with measurement, so the known error doesn't cover it.", "The remaining notes are on the crystal's structure and ground state.", "The gap of a halide in r²SCAN is typically 25 to 35% too narrow, by our tests.", "With spin–orbit coupling a gap in r²SCAN is usually too narrow, so it needn't be nearer the real one than the gap without."], "caution": "Some of these results are doubtful; see the notes after them.", "values": {"sites": {"Pb1": {"Vzz_1e21_V_per_m2": -6.08, "asymmetry": 0.61}, "Pb2": {"Vzz_1e21_V_per_m2": -7.78, "asymmetry": 0.93}, "Zr": {"Vzz_1e21_V_per_m2": -7.52, "asymmetry": 0.85, "Vzz_axis": "along c", "isotope": "91Zr", "quadrupole_coupling_size_MHz": 32.0, "highest_NQR_line_MHz": 8.68}, "F1": {"Vzz_1e21_V_per_m2": -1.01, "asymmetry": 0.53}, "F2": {"Vzz_1e21_V_per_m2": -4.44, "asymmetry": 0.78}, "F3": {"Vzz_1e21_V_per_m2": 5.55, "asymmetry": 0.19}, "F4": {"Vzz_1e21_V_per_m2": 3.87, "asymmetry": 0.27}}}, "structure": {"cell": {"a": 10.547, "b": 12.744, "c": 6.013}, "sites": [["Pb", "4c", 0, 0.1115, 0.25], ["Pb", "8g", 0.2151, 0.394, 0.25], ["Zr", "4c", 0, 0.6821, 0.25], ["F", "8e", 0.1363, 0, 0], ["F", "8f", 0, 0.3981, 0.0457], ["F", "8g", 0.167, 0.5899, 0.25], ["F", "16h", 0.121, 0.2256, 0.5394]], "relaxed_in": "r²SCAN", "starting_structure": "a measured one from the Crystallography Open Database"}, "ground_state": {"method": "r²SCAN", "program": "dft", "energy_above_hull_meV_per_atom": 0, "magnetic_order": "none"}, "notes_on_the_results": {"notes": ["Where the asymmetry is near 1, Vzz's sign and axis say little."]}, "run_times": {"this_property": ["r²SCAN single point with electric field gradients (28 atoms, 90 k-points): 11 s on 16 vCPUs (AMD EPYC)."]}}